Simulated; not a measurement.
{"formula": "Li3N", "space_group": "P6/mmm", "property": "how the gap and the moments change with volume and pressure", "method": {"name": "a calculation under pressure, starting from the crystal as relaxed in PBE+D3", "program": "our DFT code", "run_in": "PBE+D3", "as_run": ["Our DFT code calculated the response to pressure, in PBE+D3."], "in_general": "The crystal is held at 2% less and more volume, or 1% if its gap is narrow, with its shape and atoms relaxed, in the ground state's own method and magnetic order. The gap is that method's own, and not a hybrid's. No slope counts where the two sides differ widely, as when another band edge or spin state takes over. Our DFT code or VASP gives each cell's forces, stress, moments and levels. Our DFT code relaxes the atoms, and our own scripts do so for VASP, whose stress they correct for its cutoff. They also choose the cells and take differences."}, "structure": {"cell": {"a": 3.554, "c": 3.776}, "sites": [["Li", "1a", 0, 0, 0], ["Li", "2d", "1/3", "2/3", 0.5], ["N", "1b", 0, 0, 0.5]], "relaxed_in": "PBE+D3", "starting_structure": "a measured one from the Crystallography Open Database"}, "values": {"gap's_slope_with_the_logarithm_of_the_volume_in_eV": 0.45, "gap's_slope_with_pressure_in_meV_per_GPa": -7.6, "least_direct_gap's_slope_with_the_logarithm_of_the_volume_in_eV": -3.08, "growth_of_the_moments_for_1%_more_volume_in_%": null, "bulk_modulus_under_hydrostatic_pressure_in_GPa": 60}, "notes_on_the_results": {"notes": ["Our DFT code calculated the response to pressure, in PBE+D3.", "Under pressure: with 2% less and more volume (steps of 0.02 in ln V), and the shape and atoms relaxed, the pressure changes by +1.24 and −1.15 GPa, which is a bulk modulus of 59.7 GPa. Each 1% of volume changes a by 0.33% and c by 0.34%.", "The PBE+D3 gap changes by −9 meV when squeezed and by +9 meV when stretched, so dE/d ln V is 0.45 eV and dE/dP is −7.6 meV per GPa.", "The least direct gap changes by +62 meV when squeezed and by −61 meV when stretched, so its dE/d ln V is −3.08 eV and its dE/dP is 51.6 meV per GPa."]}, "run_times": {"this_calculation": ["Our DFT code, PBE+D3 relaxation in a fixed cell, 5 runs (4 atoms, 1,210 k-points, 1 step): 1 s each on 4 vCPUs (Intel Xeon), summing to 5 s.", "Our DFT code, PBE+D3 single point with band energies, 3 runs (4 atoms, 294 k-points): from 1 s (bands at 59 k-points) to 1 s (bands at 58 k-points) on 4 vCPUs (Intel Xeon), summing to 3 s.", "Together these used 32 vCPU-seconds."]}}